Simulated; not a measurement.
{"formula": "Ni2Zn3", "space_group": "R-3m", "property": "relaxed structure and formation energy", "method": {"name": "r²SCAN", "program": "dft", "known_error": "On alloys and other crystals with few anions or none in our tests, it missed measured formation enthalpies by 0.05 eV per atom and volumes by 1.5% on average. Its competing phases and elements may have used any of our builds. Put on one zero, their energies agreed within 0.13 meV per atom in nine of ten, but about one magnetic run in fifty ended in another state."}, "notes": ["A learned potential took the relaxation's first steps, and DFT finished it. No distortion of lower symmetry was looked for, except any that an order of spins or orbitals brings, so the crystal may be unstable against one.", "The hull is built from a list of measured and predicted phases of these elements, in the same method. Most of those were relaxed by a learned potential and then loosely by DFT, which in a few left the potential's cell as it was.", "In our tests the cohesive energies of 22 transition metals missed by 0.4 eV per atom on average, and a compound carries its elements' errors in proportion.", "The states at the Fermi level are averaged over about 0.1 eV.", "A label such as Zn1 counts that element's sites, in the structure's order.", "The formation energy is relative to ferromagnetic fcc Ni and hcp Zn."], "structure": {"cell": {"a": 4.022, "c": 12.877}, "sites": [["Ni", "6c", 0, 0, 0.3994], ["Zn", "3a", 0, 0, 0], ["Zn", "6c", 0, 0, 0.2058]], "relaxed_in": "r²SCAN", "before_relaxation": {"source": "a calculated one from the Alexandria database", "space_group": "R-3m", "cell": {"a": 4.087, "c": 13.078}, "sites": [["Ni", "6c", 0, 0, 0.3995], ["Zn", "3a", 0, 0, 0], ["Zn", "6c", 0, 0, 0.2064]]}}, "values": {"formation_energy_eV_per_atom": -0.19, "energy_above_hull_meV_per_atom": 44, "cohesive_energy_eV_per_atom": 2.93, "band_gap_eV": 0.0, "states_at_fermi_level_per_eV_per_atom": 0.3, "unenhanced_sommerfeld_coefficient_mJ_per_K2_per_mol_of_atoms": 0.7, "density_g_per_cm3": 8.66, "volume_Å3_per_atom": 12.02, "magnetic_order": "none", "dimensions_of_bonding": 3, "is_polar": false, "nearest_neighbours_Å": {"Ni–Zn": 2.45}, "neighbours": {"Ni": "10 Zn (7 at 2.45 to 2.49 and 3 at 2.94 Å) and 4 Ni (1 at 2.59 and 3 at 2.88 Å)", "Zn1": "6 Ni at 2.47 Å and 8 Zn (2 at 2.65 and 6 at 2.84 Å)", "Zn2": "7 Ni (3 at 2.45, 1 at 2.49 and 3 at 2.94 Å) and 7 Zn (3 at 2.53, 1 at 2.65 and 3 at 2.84 Å)"}, "lowest_mixture_of_other_formulas": [{"formula": "NiZn", "space_group": "P4/mmm", "share_of_atoms": 0.627, "formation_energy_eV_per_atom": -0.254, "structure_is_from": "the Materials Project"}, {"formula": "Ni16Zn53", "space_group": "Cmce", "share_of_atoms": 0.373, "formation_energy_eV_per_atom": -0.201, "structure_is_from": "the Materials Project"}], "energy_above_that_mixture_meV_per_atom": 44}, "notes_on_the_results": {"notes": ["Another structure of this formula, one from Alexandria in space group P4/mmm, lies 5 meV per atom below the crystal. That structure has a formation energy of −0.196 eV per atom and 12.1 Å³ per atom, and is listed with 10 atoms in its primitive cell. On its own mesh of k-points, that structure's gap is zero in r²SCAN.", "No lower state came from starting with parallel spins."]}, "run_times": {"relaxation_and_ground_state": ["The learned potential PET-OMat, first guess at the structure, which DFT may not use (5 atoms): 9 s on 4 vCPUs (AMD EPYC).", "r²SCAN single point, 5 runs (5 atoms): from 6 s (196 k-points, spin-polarised) to 11 s (1,600 k-points) on 4 vCPUs (AMD EPYC), summing to 40 s.", "r²SCAN relaxation (5 atoms, 675 k-points, 7 steps): 13 s on 4 vCPUs (AMD EPYC).", "r²SCAN relaxation (5 atoms, 1,600 k-points, 4 steps): 7 s on 16 vCPUs (AMD EPYC).", "r²SCAN single point with band energies (5 atoms, 800 k-points, bands at 366 k-points): 18 s on 4 vCPUs (AMD EPYC).", "Together these used 7.2 vCPU-minutes."]}}